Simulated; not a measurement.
{"formula": "Li2CoCrS4", "space_group": "C2/m", "property": "orbital make-up of the electronic states", "method": {"name": "r²SCAN, with Löwdin's projections of the states", "program": "our DFT code", "known_error": "In our tests on 61 crystals, our DFT code and VASP agreed within 0.05 eV on a centre and 1 point on a share nine times in ten, but another choice of orbitals often changes a share by 10 to 60% of itself, and typically moves a centre by 0.1 eV, or by 0.3 for an early metal's d and 0.7 for a metal's p."}, "notes": ["Our DFT code projects the states on free atoms' orbitals, made orthogonal by Löwdin's method, and our own script averages over energy, so counts and shares are approximate.", "A shell's centre is the mean energy of the middle 80% of its filled states, over all its element's atoms, and its marks are the means around their 10% and 90% points. Its count includes its share of the bonds, so a formally empty shell has one too.", "Energies are from the valence-band top, and states are counted down to −12 eV, or −17 for Cr 3d and S 3p. A shell may have gaps between its marks, so its centre is a mean and needn't be a level. Weight in a distant band can pull a mark far out, and the centre too.", "The shares of the highest filled and the lowest empty state are means over any states that are degenerate with them. Those within 0.3 eV can differ, since a flatter band nearby can outweigh that state.", "The rest of the states lies in shells that aren't named, such as most elements' outer s, or in no orbital, as between the atoms. Most metals' empty p shells aren't projected on, so their neighbours' counts and shares take in part of that weight.", "The remaining notes are on the crystal's structure and ground state.", "r²SCAN can choose the wrong magnetic order, or give one to a crystal that really has none."], "caution": "The crystal's structure or ground state is in some doubt; see the notes after the results.", "structure": {"cell": {"a": 13.182, "b": 3.418, "c": 5.947, "beta": 116.36}, "sites": [["Li", "4i", 0.2479, 0, 0.2397], ["Co", "2a", 0, 0, 0], ["Cr", "2d", 0, 0.5, 0.5], ["S", "4i", 0.11, 0, 0.7851], ["S", "4i", 0.395, 0, 0.7394]], "relaxed_in": "r²SCAN", "starting_structure": "a calculated one, made by putting other elements into a structure from the Materials Project or the Crystallography Open Database and relaxing it with the learned potential PET-OMat"}, "values": {"filled_shells": {"Co 3d": {"electrons_per_atom": 7.6, "centre_eV": -1.49, "lower_mark_eV": -3.7, "upper_mark_eV": -0.3}, "Cr 3d": {"electrons_per_atom": 4.7, "centre_eV": -2.08, "lower_mark_eV": -5.6, "upper_mark_eV": -0.5}, "S 3p": {"electrons_per_atom": 4.8, "centre_eV": -3.03, "lower_mark_eV": -5.0, "upper_mark_eV": -0.7}}, "shares_within_0.3_eV_of_the_valence_band_top_percent": {"S 3p": 57, "Co 3d": 31, "Cr 3d": 11, "the rest": 2}, "shares_within_0.3_eV_of_the_conduction_band_bottom_percent": {"Co 3d": 56, "S 3p": 29, "Cr 3d": 4, "the rest": 11}, "shares_of_the_highest_filled_state_percent": {"S 3p": 65, "Co 3d": 20, "Cr 3d": 14, "the rest": 2}, "shares_of_the_lowest_empty_state_percent": {"Co 3d": 60, "S 3p": 23, "Cr 3d": 4, "the rest": 13}}, "ground_state": {"method": "r²SCAN", "program": "our DFT code", "energy_above_hull_meV_per_atom": 23, "magnetic_order": "antiferromagnetic"}, "notes_on_the_results": {"notes": ["The remaining notes are on the crystal's structure and ground state.", "Without a U, the gap in r²SCAN of a compound with moments on an open d shell can be several times too narrow."]}, "run_times": {"this_property": ["Our DFT code, r²SCAN single point with density of states (16 atoms, 100 k-points, 990-point k-mesh for the density of states, spin-polarised): 37 s on 16 vCPUs (AMD EPYC)."]}}